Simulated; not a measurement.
{"formula": "La6SnSe5", "space_group": "C2/m", "property": "orbital make-up of the electronic states", "method": {"name": "r²SCAN+rVV10, with Löwdin's projections of the states", "program": "our DFT code", "known_error": "In our tests on 61 crystals, our DFT code and VASP agreed within 0.05 eV on a centre and 1 point on a share nine times in ten, but another choice of orbitals often changes a share by 10 to 60% of itself, and typically moves a centre by 0.1 eV, or by 0.3 for an early metal's d and 0.7 for a metal's p."}, "notes": ["Our DFT code projects the states on free atoms' orbitals, made orthogonal by Löwdin's method, and our own script averages over energy, so counts and shares are approximate.", "A shell's centre is the mean energy of the middle 80% of its filled states, over all its element's atoms, and its marks are the means around their 10% and 90% points. Its count includes its share of the bonds, so a formally empty shell has one too.", "Energies are from the Fermi level, and states are counted down to −12 eV, or −17 for La 5d, Sn 5s, Sn 5p and Se 4p. A shell may have gaps between its marks, so its centre is a mean and needn't be a level. Weight in a distant band can pull a mark far out, and the centre too.", "Densities of states are of both spins, and are converged to about 5%, except beside narrow peaks and in dips. Those at the Fermi level are averaged over about 0.1 eV, so beside a steep edge they take in its tail.", "The rest of the states lies in shells that aren't named, such as most elements' outer s, or in no orbital, as between the atoms. Most metals' empty p shells aren't projected on, so their neighbours' counts and shares take in part of that weight.", "The d shell of La is wide enough to take in part of the neighbours' states, so its weight in the filled states and at the Fermi level can be too high.", "The f shell of La is empty in the free atom, so its count is mixed in from other states, and its weight in the filled states and at the Fermi level depends much on the projection.", "These states are calculated without spin–orbit coupling, which would split Se 4p and Sn 5p."], "values": {"filled_shells": {"La 5d": {"electrons_per_atom": 2.1, "centre_eV": null, "lower_mark_eV": null, "upper_mark_eV": -0.4}, "La 4f": {"electrons_per_atom": 0.2, "centre_eV": -2.16, "lower_mark_eV": -4.6, "upper_mark_eV": -0.1}, "Sn 5s": {"electrons_per_atom": 1.3, "centre_eV": -7.14, "lower_mark_eV": -7.2, "upper_mark_eV": -6.0}, "Sn 5p": {"electrons_per_atom": 3.0, "centre_eV": -1.55, "lower_mark_eV": -2.4, "upper_mark_eV": -1.1}, "Se 4p": {"electrons_per_atom": 4.5, "centre_eV": -4.32, "lower_mark_eV": -5.1, "upper_mark_eV": -3.8}}, "states_at_the_fermi_level_per_eV_per_atom": 0.47, "mean_states_per_eV_per_atom_in_ranges_from_the_fermi_level": {"−1.5 to 0 eV": 0.34, "−0.3 to 0 eV": 0.43, "0 to 0.3 eV": 0.55, "0 to 1.5 eV": 1.16}, "shares_at_the_fermi_level_percent": {"La 5d": 70, "La 4f": 16, "Se 4p": 5, "Sn 5p": 4, "the rest": 5}, "states_at_the_fermi_level_per_eV_per_atom_of_its_element": {"La 5d": 0.66, "La 4f": 0.15, "Sn 5s": 0.002, "Sn 5p": 0.21, "Se 4p": 0.056}}, "structure": {"cell": {"a": 7.558, "b": 13.096, "c": 7.561, "beta": 109.51}, "sites": [["La", "4i", 0.2548, 0, 0.7469], ["La", "8j", 0.2456, 0.3307, 0.7448], ["Sn", "2a", 0, 0, 0], ["Se", "2d", 0, 0.5, 0.5], ["Se", "4g", 0, 0.3327, 0], ["Se", "4h", 0, 0.1637, 0.5]], "relaxed_in": "r²SCAN+rVV10", "starting_structure": "a calculated one from the Alexandria database"}, "ground_state": {"method": "r²SCAN+rVV10", "program": "our DFT code", "energy_above_hull_meV_per_atom": 2, "magnetic_order": "none"}, "notes_on_the_results": {"notes": ["Part of La 5d lies far down, among the s bands, which pull its lower mark down to −8.4 eV, and can pull its centre too, which comes out at −3.06 eV, so neither is given as a value.", "Within 1.5 eV of the Fermi level the density of states, per eV and atom and averaged over about 0.1 eV, is highest (5.20) at the upper end of that range. Within 1.5 eV of the Fermi level it is lowest (0.11) at −1.15 eV."]}, "run_times": {"this_property": ["Our DFT code, r²SCAN+rVV10 single point with density of states (12 atoms, 180 k-points, 1,089-point k-mesh for the density of states): 72 s on 16 vCPUs (AMD EPYC)."]}}